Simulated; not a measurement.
{"formula": "VMnNi2", "space_group": "P4/mmm", "property": "electric field gradients and quadrupole couplings", "method": {"name": "r²SCAN", "program": "our DFT code", "known_error": "In our tests on 74 crystals, none a known magnet or with a U, 83 quadrupole couplings lay typically 10% from the measured ones, but small ones can be far off, and in four salts with nearly degenerate d orbitals Fe's Mössbauer splittings were mostly 1.6 to 3 times too large."}, "notes": ["The gradients are for atoms at rest. Vzz is the tensor's principal value of largest size. A coupling is the size of eQVzz/h, for the isotope's tabulated quadrupole moment Q (Stone, IAEA, INDC(NDS)-0833, 2021).", "The gradient at Ni is less sure than the known error says. In our repeats of gradients over 0.3 × 10²¹ V/m² that passed our other checks, our DFT code's and VASP's sizes differed by over a quarter at 17 of 48 sites of Ni and 12 of 44 of Ir, against 4% of all others.", "The gradients are those of the magnetic state, whose order, uneven filling of the orbitals or slight distortion can give a site a gradient or an asymmetry that the structure's symmetry forbids. Where it makes a site's atoms differ, the largest is given. An NQR line leaves out the hyperfine field of that order, which would split it.", "The remaining notes are on the crystal's structure and ground state.", "r²SCAN can give a metal moments that are too large, or that the real one lacks, and can choose the wrong order."], "caution": "Some of these results are doubtful; see the notes after them.", "structure": {"cell": {"a": 3.574, "c": 3.659}, "sites": [["V", "1a", 0, 0, 0], ["Mn", "1c", 0.5, 0.5, 0], ["Ni", "2e", 0, 0.5, 0.5]], "relaxed_in": "r²SCAN", "starting_structure": "a calculated one from the Alexandria database"}, "values": {"sites": {"V": {"Vzz_1e21_V_per_m2": 1.07, "asymmetry": 0.0, "Vzz_axis": "along c", "isotope": "51V", "quadrupole_coupling_size_MHz": 1.34, "highest_NQR_line_MHz": 0.288}, "Mn": {"Vzz_1e21_V_per_m2": -0.82, "asymmetry": 0.0, "isotope": "55Mn", "quadrupole_coupling_size_MHz": 6.56, "highest_NQR_line_MHz": 1.97}, "Ni": {"Vzz_1e21_V_per_m2": 1.6, "asymmetry": 0.23, "isotope": "61Ni", "quadrupole_coupling_size_MHz": 6.28, "highest_NQR_line_MHz": 3.17}}}, "ground_state": {"method": "r²SCAN", "program": "our DFT code", "energy_above_hull_meV_per_atom": 0, "magnetic_order": "ferrimagnetic"}, "notes_on_the_results": {"notes": ["By Löwdin's projections, V's d orbitals hold 3.97 electrons, and dxy + dx²−y² − (dxz + dyz)/2 − dz² is +0.15, with z along the axis of Vzz. These counts move charge from anions to cations, so they compare only between sites with like neighbours, and to about 0.03 electron. A positive imbalance makes Vzz more positive, but uneven p orbitals, which aren't counted, often outweigh it.", "At Mn and Ni, a coarser mesh of k-points may change the gradient by up to a quarter, or by 0.04 × 10²¹ V/m² where it is small."]}, "run_times": {"this_property": ["Our DFT code, r²SCAN single point with electric field gradients, 2 runs (4 atoms, spin-polarised): 41 s (8,192 k-points) and 75 s (21,160 k-points) on 16 vCPUs (AMD EPYC).", "Our DFT code, r²SCAN single point (4 atoms, 4,394 k-points, spin-polarised): 2.0 min on 4 vCPUs (AMD EPYC).", "Together these used 39 vCPU-minutes."]}}